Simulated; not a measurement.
{"series": "ZrO2 with 2 La on cation sites and 2 Ta on cation sites, in a cell of 32 formula units, as a (001) film", "what_changes": "the strain", "about": "These values are gathered from the members' own records, and the series may have further members that aren't given here. A pair of members is compared in the methods that have both. The methods disagree on it if two put it in opposite orders, each by more than any stated margin, and it's otherwise too close to tell if one is within that margin. Signs are counted likewise. A percentage is null where the mean size is within the margin. Agreement between methods doesn't show that they're right.", "quantities": [{"quantity": "the monoclinic (P2₁/c) phase's energy over that of the polar phase in the film's named orientation, in meV per formula unit"}, {"quantity": "the tetragonal (P4₂/nmc) phase's energy over that of the polar phase in the film's named orientation, in meV per formula unit"}, {"quantity": "the best-oriented polar phase's energy over that of the polar phase in the film's named orientation, in meV per formula unit"}, {"quantity": "the polar phase's gap, in eV", "methods_and_checks": ["DFT, from structures that the learned potential PET-MAD proposed. Each semilocal functional has its own relaxations, and any other method is a single point on those of r²SCAN+rVV10. A film is a bulk cell, strained from its own composition's stress-free polar phase. The gap counts a defect's level. The nearest checks against measurements follow. The HSE06 gap, against a film of Hf0.5Zr0.5O2: 6% too high on 1 value (mark 10%). This met our marks."]}, {"quantity": "the barrier to uniform reversal by the tetragonal structure, in meV per formula unit"}, {"quantity": "the barrier to uniform reversal across the cation planes, in meV per formula unit"}, {"quantity": "the barrier on the lowest free path found, in meV per formula unit"}, {"quantity": "the polarisation that reverses by the tetragonal structure, in μC/cm²", "methods_and_checks": ["DFT, from structures that the learned potential PET-MAD proposed. Each semilocal functional has its own relaxations, and any other method is a single point on those of r²SCAN+rVV10. A film is a bulk cell, strained from its own composition's stress-free polar phase. The nearest checks against measurements follow, for r²SCAN+rVV10. The polarisation by the tetragonal route, against spontaneous ones inferred from Y-doped HfO2 films: 12% off on 3 values (mark 20%). This met our marks. That polarisation, against √3 times the remanent one of (111) HfO2 films with Ce, Y or Zr: 2.1 times as large on 5 values (mark 20%); the changes are 46% off; 2 of 2 go the right way. This missed our marks. A remanent value counts only the part of a film that is polar and switches."], "agreement": {"margin": 0.3, "all methods": {"on_each_pair's_order": {"agree": 3, "disagree": 0}}, "r²SCAN against r²SCAN+rVV10": {"on_each_pair's_order": {"agree": 3, "disagree": 0}, "mean_difference": -3.03, "mean_absolute_difference_as_percent_of_the_mean_size": 6.1}, "PBEsol against r²SCAN+rVV10": {"on_each_pair's_order": {"agree": 3, "disagree": 0}, "mean_difference": 0.533, "mean_absolute_difference_as_percent_of_the_mean_size": 1.2}, "LDA against r²SCAN+rVV10": {"on_each_pair's_order": {"agree": 3, "disagree": 0}, "mean_difference": 2.77, "mean_absolute_difference_as_percent_of_the_mean_size": 5.5}}}, {"quantity": "the polarisation that reverses across the cation planes, in μC/cm²", "methods_and_checks": ["DFT, from structures that the learned potential PET-MAD proposed. Each semilocal functional has its own relaxations, and any other method is a single point on those of r²SCAN+rVV10. A film is a bulk cell, strained from its own composition's stress-free polar phase. The nearest checks against measurements follow, for r²SCAN+rVV10. The polarisation by the tetragonal route, against spontaneous ones inferred from Y-doped HfO2 films: 12% off on 3 values (mark 20%). This met our marks. That polarisation, against √3 times the remanent one of (111) HfO2 films with Ce, Y or Zr: 2.1 times as large on 5 values (mark 20%); the changes are 46% off; 2 of 2 go the right way. This missed our marks. A remanent value counts only the part of a film that is polar and switches."], "agreement": {"margin": 0.3, "all methods": {"on_each_pair's_order": {"agree": 2, "disagree": 1}}, "r²SCAN against r²SCAN+rVV10": {"on_each_pair's_order": {"agree": 3, "disagree": 0}, "mean_difference": 2.4, "mean_absolute_difference_as_percent_of_the_mean_size": 3.5}, "PBEsol against r²SCAN+rVV10": {"on_each_pair's_order": {"agree": 3, "disagree": 0}, "mean_difference": 0.0667, "mean_absolute_difference_as_percent_of_the_mean_size": 0.7}, "LDA against r²SCAN+rVV10": {"on_each_pair's_order": {"agree": 2, "disagree": 1}, "mean_difference": -0.267, "mean_absolute_difference_as_percent_of_the_mean_size": 2.4}}}]}